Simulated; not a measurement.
{"formula": "Bi2ZnB2O7", "space_group": "Pba2", "property": "Pockels effect", "method": {"name": "r²SCAN perturbation theory for χ⁽²⁾, the Raman tensors, the Born charges and the vibrations at Γ, in a clamped cell at 0 K and at low optical frequency", "program": "The DFT code, with our own scripts for combining those by Veithen, Gonze and Ghosez's formula", "known_error": "In our tests on ten bulk crystals with gaps over 1.5 eV in r²SCAN, a main entry was typically 16% from the measured one and 0.6 to 1.3 times it, but three or four times off against films of AlN and GaN, and other entries were rougher."}, "notes": ["r is in Voigt's notation, with x, y and z along a, b and c. Symmetry gives the entries that aren't listed, and all change sign in the inverted crystal.", "Each largest value is over all polarisations of the light and directions of the field. The field's sense, which isn't given, is the one that makes r positive, and its parts' signs follow that.", "A field E changes the refractive index n by −n³rE/2.", "r²SCAN can make the gap of an oxide of Zn far too narrow and the electrons' response too large, as in our tests it made ZnO's d₃₃ three times what Zu et al. (arXiv:2304.14532) measured.", "Where a cation has a lone pair, as Pb, Bi and Sn can, r²SCAN can greatly overstate the polar distortion, as it did in PbTiO₃ and Sn₂P₂S₆.", "The tests that give the known error had no compound of Bi.", "The values leave out spin–orbit coupling.", "The remaining notes are on the crystal's structure and ground state.", "With spin–orbit coupling a gap in r²SCAN is usually too narrow, so it needn't be nearer the real one than the gap without."], "caution": "The crystal's structure or ground state is in some doubt; see the notes after the results.", "structure": {"cell": {"a": 10.832, "b": 11.007, "c": 4.903}, "sites": [["Bi", "4c", 0.0155, 0.1873, 0], ["Bi", "4c", 0.1801, 0.5326, -0.0025], ["Zn", "4c", 0.241, 0.2597, 0.5087], ["B", "4c", 0.0151, 0.6271, 0.4552], ["B", "4c", 0.1158, 0.9801, 0.495], ["O", "2a", 0, 0, 0.6196], ["O", "2b", 0, 0.5, 0.3651], ["O", "4c", 0.0214, 0.6411, 0.751], ["O", "4c", 0.086, 0.298, 0.3315], ["O", "4c", 0.1306, 0.672, 0.3134], ["O", "4c", 0.1346, 0.0233, 0.2399], ["O", "4c", 0.198, 0.9157, 0.6429], ["O", "4c", 0.2, 0.175, 0.8421]], "relaxed_in": "r²SCAN", "starting_structure": "a measured one from the Crystallography Open Database"}, "values": {"largest_r_pm_per_V": 1.75, "largest_n3r_pm_per_V": 15.7, "largest_n3r_over_the_permittivity_along_the_field_pm_per_V": 0.96, "of_the_largest_r": {"light_polarised": "at θ = 40° from z and φ = 0° from x", "field": "at θ = 49° from z and φ = 0° from x", "electrons_part_pm_per_V": 0.02, "ions_part_pm_per_V": 1.73, "clamped_permittivity_along_the_field": 22.4, "vibrations_that_give_most": [{"frequency_cm-1": 222, "part_pm_per_V": 0.55, "kinetic_energy": "73% on O and 13% on Bi"}, {"frequency_cm-1": 157, "part_pm_per_V": -0.46, "kinetic_energy": "63% on O and 25% on Bi"}]}, "of_the_largest_n3r_over_the_permittivity": {"light_polarised": "at θ = 52° from z and φ = 90° from x", "field": "at θ = 13° from z and φ = 90° from x", "refractive_index": 2.045, "r_pm_per_V": 1.54, "electrons_part_pm_per_V": 0.28, "ions_part_pm_per_V": 1.27, "clamped_permittivity_along_the_field": 13.8, "vibrations_that_give_most": [{"frequency_cm-1": 222, "part_pm_per_V": 1.13, "kinetic_energy": "73% on O and 13% on Bi"}, {"frequency_cm-1": 157, "part_pm_per_V": -0.7, "kinetic_energy": "63% on O and 25% on Bi"}]}, "r_pm_per_V": {"r23": 1.52, "r33": 1.39, "r51": 1.34, "r13": 0.8, "r42": 0.5}, "electrons_parts_pm_per_V": {"r23": 0.36, "r33": -0.04, "r51": 0.03, "r13": 0.03, "r42": 0.34}, "ions_parts_pm_per_V": {"r23": 1.17, "r33": 1.42, "r51": 1.31, "r13": 0.77, "r42": 0.16}, "refractive_indices_for_light_polarised": {"along a": 2.1, "along b": 2.031, "along c": 2.068}}, "ground_state": {"method": "r²SCAN", "program": "dft", "energy_above_hull_meV_per_atom": 0, "magnetic_order": "none"}, "notes_on_the_results": {"notes": ["The electrons' response keeps r²SCAN's own gap, which is about 3.3 eV on its k-mesh, though a mesh can miss the band edges. The cell is clamped, as above its acoustic resonances, so the part that a piezoelectric strain adds is left out.", "The product n³r is largest for about the same light and field as r.", "The remaining notes are on the crystal's structure and ground state.", "The ground state's band edges weren't searched for again with spin–orbit coupling, so its gap with that may be too wide.", "Without spin–orbit coupling, a wide gap in r²SCAN of an oxide of Bi is typically within about 10% of the measured edge of absorption."]}, "run_times": {"this_property": ["r²SCAN DFPT Raman tensors and χ⁽²⁾ with their ground state (48 atoms, 6 k-points, 48-point k-mesh for the density and further k-points of its own for the field's response): 4.2 min on 16 vCPUs (Intel Xeon).", "r²SCAN DFPT Γ-point phonons, permittivity and Born charges with their ground state (48 atoms, 16 k-points, further k-points of its own for the field's response): 4.3 min on 16 vCPUs (AMD EPYC).", "Together these used 2.3 vCPU-hours."]}}